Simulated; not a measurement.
{"formula": "Cr5O12", "space_group": "Pbcn", "property": "Bader charges", "method": {"name": "r²SCAN+U (U = 1 eV on Cr), with Bader's analysis of the density", "program": "our DFT code", "known_error": "In our tests on over 100 crystals, our DFT code's and VASP's mean charges of an element differed by 0.01 e in the median, and by about 0.3 e at most, in perchlorates, where our DFT code's match a calculation with all the electrons."}, "notes": ["Sites are numbered by element in the order of the structure's list, and are given only where an element's atoms differ by 0.05 e or more.", "A Bader charge is not an oxidation state: in a salt it's usually smaller, and in an alloy it also counts how the atoms share the space.", "Our own script averages the atoms' charges, and gives any maximum of the density on a bond between two like atoms of a non-metal or metalloid to those atoms.", "The remaining notes are on the crystal's structure and ground state.", "In our tests on oxides, the gap in r²SCAN with a U missed measured ones by 0.5 eV on average, and was about as often too wide as too narrow.", "r²SCAN+U can choose the wrong magnetic order, or give one to a crystal that really has none."], "structure": {"cell": {"a": 12.022, "b": 8.213, "c": 8.19}, "sites": [["Cr", "4c", 0, 0.1054, 0.25], ["Cr", "8d", 0.0869, 0.2521, 0.6101], ["Cr", "8d", 0.172, 0.3892, 0.9743], ["O", "8d", 0.0707, 0.2241, 0.3758], ["O", "8d", 0.0794, 0.2753, 0.8544], ["O", "8d", 0.0798, 0.0138, 0.6421], ["O", "8d", 0.0998, 0.4863, 0.5916], ["O", "8d", 0.2465, 0.4926, 0.8598], ["O", "8d", 0.2477, 0.2294, 0.589]], "relaxed_in": "r²SCAN+U (U = 1 eV on Cr)", "starting_structure": "a calculated one from the Materials Project"}, "values": {"mean_charges_e": {"Cr": 2.12, "O": -0.88}, "charges_of_unlike_sites_e": {"Cr1": 2.23, "Cr2": 1.97, "Cr3": 2.2, "O1": -0.91, "O2": -1.08, "O3": -0.88, "O4": -0.89, "O5": -0.62, "O6": -0.91}, "mean_basin_volumes_Å3": {"Cr": 7.4, "O": 13.8}}, "ground_state": {"method": "r²SCAN+U", "program": "our DFT code", "energy_above_hull_meV_per_atom": 15, "magnetic_order": "antiferromagnetic"}, "notes_on_the_results": {"notes": ["The remaining notes are on the crystal's structure and ground state.", "The crystal lies 15 meV per atom above another structure of this formula, one from the Materials Project in space group Pbcn too but with its atoms arranged differently."]}, "run_times": {"this_property": ["Our DFT code, r²SCAN+U single point with Bader charges (68 atoms, 75 k-points, spin-polarised): 4.1 min on 16 vCPUs (AMD EPYC)."]}}